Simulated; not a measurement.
{"formula": "Ti3ZnIn2", "space_group": "P4/mmm", "property": "magnetic ground state among collinear orders", "method": {"name": "r²SCAN", "program": "dft", "known_error": "On metals with no moment on V to Ni or in an f shell in our tests, it told rightly whether a magnet has a net moment or is an antiferromagnet in 4 of 7, gave moments to 7 of 18 that have no magnetic order, and made weak magnets' moments several times too large. Its competing phases and elements may have used any of our builds. Put on one zero, their energies agreed within 0.13 meV per atom in nine of ten, but about one magnetic run in fifty ended in another state."}, "notes": ["The moments are spins alone, and a site's is that within a sphere whose radius is about 0.4 of its atom's shortest bond.", "A label such as Ti1 counts that element's sites, in the structure's order.", "The polarisation is averaged over about 0.1 eV.", "r²SCAN can give a metal moments that are too large, or that the real one lacks, and can choose the wrong order."], "caution": "Some of these results are doubtful; see the notes after them.", "structure": {"cell": {"a": 2.942, "c": 12.405}, "sites": [["Ti", "1a", 0, 0, 0], ["Ti", "2g", 0, 0, 0.3526], ["Zn", "1d", 0.5, 0.5, 0.5], ["In", "2h", 0.5, 0.5, 0.1744]], "relaxed_in": "r²SCAN", "starting_structure": "a calculated one from the Alexandria database"}, "values": {"magnetic_order": "ferrimagnetic", "kind_of_order_is_decided_in_this_method": false, "net_moment_μB_per_formula_unit": 1.5, "magnetisation_T": 0.16, "site_moments_μB": {"Ti1": -0.41, "Ti2": 0.81}, "spin_polarisation_at_fermi_level_percent": 19, "list_of_orders": [{"order": "another order (0.8 μB on only 2/3 of the Ti)", "energy_meV_per_magnetic_atom": -0.8}, {"order": "parallel spins", "energy_meV_per_magnetic_atom": 0}, {"order": "spins opposed in all of the Ti2–Ti2 pairs at 3.66 Å (0.8 μB on only 2/3 of the Ti)", "energy_meV_per_magnetic_atom": 1.4}, {"order": "spins opposed in all of the Ti1–Ti1 pairs at 2.93 Å, none of the Ti2–Ti2 pairs at 3.66 Å and all of the Ti1–Ti2 pairs at 4.40 Å", "energy_meV_per_magnetic_atom": 47}]}, "ground_state": {"method": "r²SCAN", "program": "dft", "energy_above_hull_meV_per_atom": 19}, "notes_on_the_results": {"notes": ["By their coarse meshes of k-points, the list's energies can be several meV off.", "The magnetic order is undecided, since the lowest states are too close to rank with confidence. One of them has a net moment of 0.3 μB per formula unit, and the values are for another. Spins are parallel out to 4.16 Å, and opposed in all of the Ti1–Ti2 pairs at 4.37 Å and in none of the Ti2–Ti2 pairs at 4.69 Å.", "This is the lowest state found from 15 collinear starts. The list's distances and energies, per Ti, are from rougher runs with fewer k-points, on the structure relaxed from parallel spins. The order that ends lowest has none of Ti1–Ti1 at 2.93 Å, none of Ti2–Ti2 at 3.66 Å and all of Ti1–Ti2 at 4.40 Å opposed. With the two compared states relaxed and with the full k-points, none of them lies lower. The list leaves out further states, from +5.8 up."]}}